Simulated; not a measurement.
{"formula": "Fr2RbYCl6", "space_group": "Fm-3m", "property": "band gap", "method": {"name": "HSE06, without phonons or spin–orbit coupling, but for the values that name the coupling", "program": "dft"}, "notes": ["The change that spin–orbit coupling makes to the gap is from HSE06 made self-consistent with it.", "The remaining notes are on the crystal's structure and ground state.", "Nearly all the compounds of Fr from which the hull is built are copies of like elements' compounds, so a missing competing phase is likelier than usual."], "values": {"band_gap_eV": 6.21, "gap_type": "direct", "valence_top_at": "Γ", "conduction_bottom_at": "Γ", "least_direct_gap_eV": 6.21, "band_gap_with_spin_orbit_eV": 6.19, "least_direct_gap_with_spin_orbit_eV": 6.19}, "structure": {"cell": {"a": 11.333}, "sites": [["Fr", "8c", 0.25, 0.25, 0.25], ["Rb", "4a", 0, 0, 0], ["Y", "4b", 0.5, 0.5, 0.5], ["Cl", "24e", 0.2692, 0, 0]], "relaxed_in": "r²SCAN+rVV10", "starting_structure": "a guess, made by putting other elements into another crystal's structure, with its cell estimated from like compounds, by learned potentials and a fit to DFT's volumes"}, "ground_state": {"method": "r²SCAN+rVV10", "program": "dft", "energy_above_hull_meV_per_atom": 20, "band_gap_eV": 5.5, "band_gap_with_spin_orbit_eV": 5.49, "magnetic_order": "none"}, "notes_on_the_results": {"on_the_method": {"known_error": "In our tests on 19 halides to which it gave over 6 eV, HSE06 was 2 eV narrower than the measured gap on average."}}, "run_times": {"this_property": ["HSE06 single point with band energies (10 atoms, 16 k-points, bands at 2 k-points): 8 s on 16 vCPUs (Intel Xeon).", "HSE06 single point (10 atoms, 2×2×2 k-mesh): 7 s on 16 vCPUs (Intel Xeon).", "HSE06+SOC single point (10 atoms, 2×2×2 k-mesh): 47 s on 32 vCPUs (Intel Xeon).", "Together these used 29 vCPU-minutes."]}}